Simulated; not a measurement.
{"formula": "Sr2Au3Ga4Si", "space_group": "P-4m2", "property": "surface energy and work function", "of": {"face": "(1 1 2)", "termination": "AuGa, with Sr2AuGa2Si at 0.64 Å beneath it as cut"}, "method": {"name": "r²SCAN on a slab", "program": "dft", "known_error": "In our r²SCAN tests, work functions were 0.2 eV too low on average and up to 0.7 (37 faces of 16 crystals), and five elements' mean surface energies within 21% of measurement; compounds' are untested."}, "notes": ["The surface stress is rough: in our test on one face of a metal, it went from 0.8 to 1.9 N/m with the mesh and the thickness.", "The slab is bare and stoichiometric. A learned potential (PET-OMat) chose its cut and starting positions, from which r²SCAN relaxed it, with its middle held. A reconstruction may have been missed, and no other thickness was tried.", "The values leave out spin–orbit coupling."], "values": {"surface_energy_J_per_m2": 0.76, "work_function_eV": 3.81, "tensile_surface_stress_averaged_over_directions_N_per_m": 1.2, "outer_atoms_move_out_from_slab_middle_A": {"Au": -0.34, "Ga": -0.11}}, "structure": {"cell": {"a": 4.406, "c": 10.812}, "sites": [["Sr", "2g", 0, 0.5, 0.2482], ["Au", "1a", 0, 0, 0], ["Au", "2g", 0, 0.5, 0.6311], ["Ga", "1c", 0.5, 0.5, 0.5], ["Ga", "1d", 0, 0, 0.5], ["Ga", "2g", 0, 0.5, 0.8683], ["Si", "1b", 0.5, 0.5, 0]], "relaxed_in": "r²SCAN", "starting_structure": "a calculated one from the Alexandria database", "slab": {"atoms": 40, "thickness_A": 10.8, "surface_cell": {"a": 6.23, "b": 12.48, "gamma": 90.0}}}, "ground_state": {"method": "r²SCAN", "program": "dft", "energy_above_hull_meV_per_atom": 38, "magnetic_order": "none"}, "notes_on_the_results": {"notes": ["The cut breaks 10.3 Sr–Ga (3.36 to 3.50 Å), 7.7 Au–Ga (2.62 Å), 7.7 Sr–Au (3.38 to 3.47 Å), 2.6 Ga–Si (2.62 Å) and 2.6 Sr–Si (3.47 Å) bonds per nm², besides 2.6 Au–Si (3.12 Å) and 2.6 Ga–Ga (3.12 Å) contacts, for the two new faces together."]}, "run_times": {"this_property": ["The learned potential PET-OMat, first guess at the structure, which DFT may not use (10 atoms): 12 s on 4 vCPUs (AMD EPYC).", "The learned potential PET-OMat, screening and relaxations of candidate slabs, 3 runs (at most 112 atoms): from 53 s (1 face) to 5.7 min (13 faces) on 16 vCPUs, summing to 7.9 min.", "r²SCAN relaxation in a fixed cell, 4 runs (cell with vacuum): from 53 s (30 atoms, 36 k-points, 5 steps) to 1.8 min (40 atoms, 18 k-points, 5 steps) on 16 vCPUs, summing to 5.4 min.", "r²SCAN single point, 8 runs: from 11 s (10 atoms, 1,014 k-points) to 1.8 min (40 atoms, 45 k-points, cell with vacuum) on 16 vCPUs, summing to 7.0 min.", "Together these used 5.4 vCPU-hours.", "These runs were for 4 cuts of its faces together."]}}